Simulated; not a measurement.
{"formula": "In8Te12S3", "space_group": "C2/c", "property": "spin–orbit splittings at the band edges", "method": {"name": "r²SCAN with spin–orbit coupling", "program": "dft", "known_error": "In our tests on 11 semiconductors with no atom heavier than tellurium, r²SCAN's split-off energies were typically 5% under the measured ones (in Carrier and Wei, arXiv:cond-mat/0403409), while its gaps are usually too narrow, and its spin splittings have had only one test against measurement (Sakano et al., arXiv:1205.3005)."}, "notes": ["The bands, and so the gap, were made self-consistent with spin–orbit coupling, with no atom moved.", "The crystal has an inversion, which with time reversal keeps every level twofold, so no band's spins are split.", "Coordinates of k are in the reciprocal axes of the conventional cell.", "The remaining notes are on the crystal's structure and ground state.", "The gap in r²SCAN+rVV10 is typically 20 to 30% too narrow, by our tests."], "values": {"r²SCAN_gap_without_the_coupling_eV": 1.31, "r²SCAN_gap_with_the_coupling_eV": 1.24, "valence_top_at": "zone-boundary point k = (0.5, 0.5, −0.5)", "conduction_bottom_at": "near k = (0.5, 0, 0)", "valence_spin_splitting_meV": 0, "valence_spin_splitting_coefficient_α_eV_Å": 0, "conduction_spin_splitting_meV": 0, "conduction_spin_splitting_coefficient_α_eV_Å": 0}, "structure": {"cell": {"a": 14.423, "b": 14.45, "c": 14.266, "beta": 91.04}, "sites": [["In", "8f", 0.099, 0.1409, 0.3449], ["In", "8f", 0.1352, 0.4075, 0.4133], ["In", "8f", 0.1405, 0.3799, 0.1063], ["In", "8f", 0.1703, 0.0995, 0.0945], ["Te", "8f", 0.0007, 0.1009, 0.9883], ["Te", "8f", 0.0043, 0.3427, 0.9742], ["Te", "8f", 0.1008, 0.4885, 0.7489], ["Te", "8f", 0.1493, 0.0163, 0.7478], ["Te", "8f", 0.2263, 0.2489, 0.8471], ["Te", "8f", 0.2433, 0.2474, 0.6034], ["S", "4e", 0, 0.2477, 0.25], ["S", "8f", 0.2402, 0.4987, 0.0172]], "relaxed_in": "r²SCAN+rVV10", "starting_structure": "a calculated one from the Open Quantum Materials Database"}, "ground_state": {"method": "r²SCAN+rVV10", "program": "dft", "energy_above_hull_meV_per_atom": 0, "magnetic_order": "none"}, "notes_on_the_results": {"notes": ["Without the coupling, neither edge is a threefold level that lies clear of the other bands, so no split-off energy is given."]}, "run_times": {"this_property": ["r²SCAN single point (46 atoms, 8 k-points): 50 s on 4 vCPUs (Intel Xeon 6975P-C).", "r²SCAN single point (46 atoms, 30 k-points): 25 s on 16 vCPUs (AMD EPYC).", "r²SCAN single point with band energies, 3 runs (46 atoms, 8 k-points): from 31 s (bands at 28 k-points) to 62 s (bands at 15 k-points) on 16 vCPUs (AMD EPYC), summing to 2.3 min.", "r²SCAN+SOC single point with band energies (46 atoms, 8 k-points, with a search for the band edges over many further k-points): 2.3 min on 16 vCPUs (AMD EPYC).", "Together these used 84 vCPU-minutes."]}}